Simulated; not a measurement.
{"formula": "CaSe", "space_group": "Fm-3m", "property": "the elastic constants, and the bulk, shear and Young's moduli", "method": {"name": "small strains, starting from the crystal as relaxed in r²SCAN+D3", "program": "our DFT code", "run_in": "r²SCAN+D3", "as_run": ["Our DFT code strained the relaxed crystal, in r²SCAN+D3."], "in_general": "The cell is strained slightly along each independent direction, its atoms are relaxed, and the elastic constants are read from the stresses, in the ground state's own method and magnetic order. The moduli are Hill's means for a dense polycrystal at 0 K. They say how a perfect crystal gives at first, and nothing of when it yields or breaks. Our DFT code, VASP or ABINIT gives the forces and stresses, and our own scripts fit the constants to them. Outside our DFT code they also relax the atoms, and they correct VASP's stress for its cutoff."}, "notes": ["Our DFT code strained the relaxed crystal, in r²SCAN+D3."], "structure": {"cell": {"a": 5.896}, "sites": [["Ca", "4a", 0, 0, 0], ["Se", "4b", 0.5, 0.5, 0.5]], "relaxed_in": "r²SCAN+D3", "starting_structure": "a measured one from the Crystallography Open Database"}, "values": {"bulk_modulus_in_GPa": 54, "shear_modulus_in_GPa": 38, "Young's_modulus_in_GPa": 92}, "notes_on_the_results": {"notes": ["Elastic constants in GPa (atoms relaxed under strains of about 1%): C₁₁ = 125, C₁₂ = 18.9, C₄₄ = 30.0.", "A polycrystal, by Hill's mean: bulk modulus 54.1 GPa, shear modulus 37.7 GPa, Young's modulus 91.9 GPa, Poisson's ratio 0.22."]}, "run_times": {"this_calculation": ["Our DFT code, r²SCAN+D3 relaxation in a fixed cell for the elastic constants, 2 runs (2 atoms, 7×7×7 k-mesh, 1 step): 3 to 4 s each on 4 vCPUs (Intel Xeon)."]}}